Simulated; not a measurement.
{"material": "amorphous Sb₃₄Ge₁₈Se₂₅Te₂₃", "nominal_atomic_percent": {"Ge": 18.0, "Sb": 34.0, "Se": 25.0, "Te": 23.0}, "how_its_cells_were_made": "A learned potential (a NEP) cooled 6 melts of about 100 atoms (starting temperature 1200 K) at 0.7 to 2.1 K/ps, under 0.3 GPa, and another, PET-MAD, annealed them. VASP, in r²SCAN+rVV10 without spin, then relaxed each glass's atoms and volume at 0 K. The melts were cooled under a load, which was chosen to bring six trial glasses near their measured densities. So fast a quench leaves more disorder than a real glass has, and the composition may really crystallise or unmix.", "cell": "Number 6 of 6. One cell's values scatter about the glass's.", "atoms_in_the_cell": {"Ge": 18, "Sb": 34, "Se": 25, "Te": 23}, "structure": {"method": "A learned potential's quench, last relaxed in r²SCAN+rVV10 by our DFT code.", "cubic_cell_side_angstrom": 14.61, "positions_angstrom": {"Ge": [[7.32, 6.76, 10.77], [11.24, 1.56, 4.85], [13.38, 8.72, 4.97], [7.54, 13.9, 9.13], [6.54, 11.07, 5.16], [9.69, 9.29, 3.26], [14.42, 1.46, 9.37], [5.8, 3.51, 12.73], [12.9, 4.19, 14.05], [4.31, 3.8, 0.18], [7.06, 1.75, 9.36], [4.39, 14.6, 11.41], [10.89, 5.31, 3.84], [11.5, 4.08, 1.65], [0.65, 2.15, 11.7], [1.31, 7.39, 14.03], [5.32, 10.92, 8.27], [0.61, 5.02, 0.02]], "Sb": [[4.62, 9.3, 1.02], [11.98, 6.15, 7.47], [0.9, 9.96, 10.96], [4.16, 13.64, 2.27], [10.09, 14.15, 8.24], [1.79, 5.6, 7.3], [8.61, 11.31, 14.33], [2.03, 13.71, 5.76], [6.85, 6.45, 3.39], [2.56, 5.15, 3.82], [2.64, 5.26, 10.03], [13.97, 0.1, 5.05], [3.11, 8.23, 10.27], [4.69, 11.04, 10.88], [8.13, 0.38, 2.64], [3.69, 7.75, 6.4], [7.5, 3.24, 3.1], [2.39, 10.96, 13.26], [1.65, 9.54, 1.11], [9.21, 9.85, 10.08], [9.54, 2.23, 12.74], [10.31, 11.58, 6.89], [1.23, 13.61, 13.18], [11.91, 13.16, 10.26], [10.21, 7.11, 13.96], [9.23, 7.23, 4.88], [0.23, 2.77, 6.14], [12.22, 9.85, 2.6], [0.21, 1.19, 2.44], [11.78, 13.71, 14.3], [7.46, 4.92, 7.28], [4.7, 2.53, 10.44], [10.53, 9.84, 12.71], [12.34, 12.14, 4.84]], "Se": [[9.82, 14.18, 12.58], [11.58, 5.33, 12.45], [12.91, 5.52, 5.14], [5.64, 5.27, 5.42], [9.39, 14.58, 4.88], [11.35, 8.61, 6.47], [13.13, 2.01, 13.05], [9.53, 7.23, 9.91], [14.34, 10.88, 5.75], [5.34, 11.76, 0.73], [7.09, 1.58, 13.36], [7.41, 5.33, 12.68], [5.15, 2.34, 1.82], [2.05, 3.11, 14.22], [2.0, 7.64, 4.36], [6.12, 14.0, 3.97], [10.23, 12.45, 1.38], [9.68, 3.55, 5.01], [3.59, 0.11, 13.64], [5.83, 5.83, 9.17], [8.74, 11.31, 4.08], [6.6, 2.48, 7.12], [2.96, 13.16, 10.19], [1.81, 1.83, 8.0], [5.94, 13.16, 7.49]], "Te": [[12.64, 2.89, 7.9], [8.96, 4.4, 0.92], [2.94, 11.73, 3.91], [0.08, 4.75, 2.59], [14.05, 8.05, 12.32], [3.94, 6.03, 1.48], [6.72, 13.05, 11.54], [8.21, 8.85, 1.14], [5.4, 8.94, 3.82], [12.0, 10.54, 9.0], [12.84, 11.28, 13.24], [0.11, 4.68, 10.99], [6.84, 9.04, 11.95], [7.1, 9.27, 7.3], [11.61, 1.49, 2.13], [0.45, 13.21, 1.28], [3.69, 7.3, 12.87], [2.73, 1.32, 4.13], [12.29, 7.26, 1.22], [14.06, 13.6, 8.5], [2.86, 10.33, 7.44], [9.31, 2.92, 9.96], [14.43, 7.42, 8.05]]}}, "density": {"method": "The volume that VASP's r²SCAN+rVV10 gave after the learned potential's quench.", "known_error": "It was about 4% under the measured density in 32 chalcogenide glasses and films.", "g_per_cm3": 5.51}, "thermal_conductivity": {"method": "Calculated by the harmonic theory of Allen and Feldman, in r²SCAN+rVV10 without spin, by our plane-wave PAW DFT code. That relaxed the cell's atoms again at its volume, to 0.003 eV/Å, and found its force constants by perturbation theory, at 300 eV and Γ. They were interpolated to 4×4×4 wavevectors. The long-ranged forces of the Born charges are left out in this cell, where the filled and empty levels at that k-point, which may be a defect's, lie within 0.5 eV, and the levels there are smeared by 0.05 eV. A mode's diffusivity sums its couplings to the others by the heat flux, and we gave that sum's delta function a Gaussian's standard deviation of 0.31 meV, which is four spacings of the lower half of the modes. The modes have Bose–Einstein statistics, and the structure is frozen at every temperature. Anharmonicity, the long free paths of sound waves, any electrons' heat and a film's interfaces are left out.", "known_error": "It usually reads low, and it failed its check on changes. For about 35 chalcogenide glasses and films at room temperature, it gave a median of about 0.75 of the measured value, and 0.6 to 1.15 for eight in ten. Most bulk selenides read about 0.7, as did Ge₂Sb₂Te₅, the best-measured film, while one laboratory's films and two Te-rich glasses mostly read high. It followed the changes among bulk Ge–Ga–Se glasses, but among like tellurides it did worse than assuming none. Other temperatures are unchecked, and many such glasses soften or crystallise below 600 K.", "at_300_k_w_per_m_k": 0.154, "along_x_y_and_z_at_300_k_w_per_m_k": [0.138, 0.173, 0.151], "by_temperature_w_per_m_k": {"100 K": 0.144, "150 K": 0.15, "200 K": 0.152, "250 K": 0.154, "300 K": 0.154, "400 K": 0.155, "500 K": 0.155, "600 K": 0.155}}, "notes_on_the_results": {"remarks": ["1 of the 6 melts showed Bragg peaks at first, and ended amorphous only when cooled again, faster."]}, "run_times": ["r²SCAN+rVV10 relaxation, perturbation theory and Allen–Feldman sums in our DFT code (100 atoms): 936 s on 16 vCPUs (AMD EPYC)."]}